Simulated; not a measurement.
{"film": "Cu", "face": "Cu(111)", "precursor": "[Cu(iPr-amd)]2", "co_reactants": ["NH3", "H2"], "abbreviations": {"HiPr-amd": "N,N'-diisopropylacetamidine, C8H18N2", "iPr-amd": "N,N'-diisopropylacetamidinate, C8H17N2"}, "about": "A calculated cycle of thermal atomic layer deposition (ALD), in growth on one face of the film itself, so it says nothing of nucleation on another material. Its values are calculated, and use a measurement only where they say so. The precursor and the process may never have been tried, and volatility wasn't calculated. * marks an adsorbed species, (g) a gas and (s) a solid. Formulas show which atoms are joined, and no multiple bonds.", "caveat": "In rev-vdW-DF2's tests of this slab with Cl, CO and an adatom, a finer k-mesh than the energies' moved an energy of adsorption by up to 0.02 eV (1.4%), a wider cell (where the site was the same) by 0.03 eV (2.2%), and more held layers by 0.04 eV (3.0%), where the percentages are of those energies' mean size.", "series": ["Thermal ALD on Cu(111) with NH3 and then H2, in which the metal's precursor changes", "Thermal ALD on Cu(111) from [Cu(iPr-amd)]2, in which the co-reactant changes", "Thermal ALD from [Cu(iPr-amd)]2 and NH3 and then H2, in which the film or its face changes"], "conditions": "[Cu(iPr-amd)]2 at 10 Pa for 2 s, then NH3 at 100 Pa for 10 s, then H2 at 100 Pa for 10 s, each followed by 5 s in vacuum. Single Cu(iPr-amd) units are in equilibrium with larger molecules, which are taken to land as such units with no barrier.", "method": {"slab": "The slab was cut from the crystal at rev-vdW-DF2's lattice (a = 3.608 Å), and is 6.2 Å thick, with its lowest 50% of atoms held.", "dft": "Plane-wave PAW DFT in our DFT code. Each adsorbed fragment and each step was calculated alone on a slab about 11 to 14 Å wide. Learned potentials proposed poses and paths, and rev-vdW-DF2 gave the structures and the adsorbates' harmonic vibrations. r²SCAN+rVV10, optB88-vdW and RPBE are single points on those. optB88-vdW is close kin to rev-vdW-DF2, so their agreement shows little. RPBE has no dispersion, and can leave a molecule unbound on those structures, which acts as a false barrier to its landing, so its kinetics means little for bulky precursors.", "network": "The steps were listed by rule: the loss of each ligand, the scissions of small fragments, chosen transfers of H and of ligands, and the ways to volatile products. A step outside that list may be faster. A metal complex or silane that any of our cycles doses is taken only in the pose in which it lands, even where a step makes it on the face. Some have a form that is lower by 0.2 to about 2 eV, so such a step can be far too slow. A larger ligand breaks down only by the one or two routes that a rough search with the learned potential PET-MAD found easiest, and takes H in one order. That choice matters: for one Ru precursor, adding other cycles' carbon fragments cut the growth 7 to 600 times, and the precursor's own deposition thousands of times.", "rates": "Harmonic transition-state theory, on the adsorbates' own modes less a saddle's lowest, with those under 50 cm⁻¹ raised to that, and ideal gases with their full entropy. There's no tunnelling, and equivalent paths count once. Diffusion and a molecule's landing in its adsorbed state are assumed to have no barrier. An atom joins or leaves a solid, with no barrier, as a bare adatom. On a flat face a lone one usually lies well above the solid, so the last ligand may leave more easily at a real step or island. A metal atom can also do so with one of the face's O, as at a kink, and in a further run with one halogen. Either can give etching, which may or may not be real. Where DFT's layers of a compound film's own elements, or of Al or Zn, gather into islands, atoms also pass straight between those and the solids, which can speed etching as well as growth, though a step's values are a lone adatom's. Other atoms first have to leave theirs.", "simulation": "Our own mean-field rate equations, with 15 sites a nm² and nothing fitted to measurements, ran from the clean face for up to 100 cycles. Residues can go on building up for thousands, so even a growth that isn't marked as still changing may later fall, or stop. By-products never return, one with a metal, Si or B but no C or H leaves no faster than its vapour pressure in that functional allows (where it isn't also a reactant, and the calculated solids and 100 Pa of O2 can make it up; RPBE's is often many powers of ten above the others', and can give false etching), and the face keeps its structure. In a cycle, residues stay on top and block the face, and a solid that their chemical potentials favour is only noted. The precursor was also run by itself, on the steps that all its cycles on this face share, and once more with its metal's carbides, nitrides, oxides and phosphides free to grow and one atomic layer of the film within reach. Any carbon of its own can also become graphite, with no barrier, in a third such run, and in no other. In those three its own O, and its N except on a nitride, are crowded as its other fragments are. No other solid has a surface of its own, so the model can miss the growth of an oxide that ends a real window. The cycles ended sooner only where they repeated exactly, or were very slow to integrate. Any others are marked as still changing if their deposit varied by over 5% plus 0.005 atoms a nm² in the last 30, unless they swing. A swing's mean can depend on the time steps. Bare foreign adatoms that are under 1e-20 a site name no solid, unless the face also holds islands of them, or bare carbon chains.", "crowding": "A fragment's binding weakens as in DFT's layers of it, or of one with the same two or more atoms other than H, and steeply beyond the densest, which a small cell can make too sharp for a large ligand. Any other, and NH3, is raised by the layer's spreading pressure times its van der Waals footprint, and if it's volatile by at most its binding. Any attraction in DFT's layers is left out, unless single atoms gather into islands. A gas with a calculated vapour pressure counts as volatile above 1e-4 Pa, a sharp switch that can itself start or stop the growth. Only this cycle's own layers lend their curves, so another cycle on this face may crowd the same fragment differently. A molecule that may lie on top of the layer takes almost no room, so one that evaporates slowly can pile up past a layer. A metal complex's saddle is raised as its reactants are, and any other by the mean of its two sides. There are no hydrogen bonds between unlike species, so NH3 and H2O are hindered too much. In 5678 of our rev-vdW-DF2 calculations of a fragment or a saddle in a layer of another, made after this rule was chosen, the mean rise was 0.52 eV, and 0.80 eV by this rule, whose mean error was 0.50 eV (77% of the rises' mean size). 40% of those layers were of O, CO, Cl or F, and 75% on pure metals. A full layer can jam, since a step's products need their whole size in it, which can give a false lack of growth. Growth can be very sensitive to those sizes: making one residue 7% smaller cut one cycle's a hundredfold, and giving fragments that differ only in H their own sizes, in place of one, moved some onsets by over 200 K, in several functionals alike. The model also assumes that H crowds only H, that bare metal atoms crowd only each other, that a co-reactant's own O, N, halogen, Si, B, Al or Zn species crowd only each other (but for O beside a halide or oxide precursor), and that all the rest crowd each other. In DFT's layers those groups do crowd each other. The assumption stands in for a real layer's defects and for reactions on top of it, so the groups' amounts can add up to more than a real face holds. One further run has a single group. Where a layer was calculated in two cells, and its lone fragment binds more strongly in the wider one than in the narrower, that gain is left out, as is any smaller repulsion."}, "checks_against_measurements": ["This model missed our pass mark against published processes (70% of each outcome right, and temperatures within 50 K, better than guessing their median and 75% in order). So did an earlier version, whose cases guided its changes. It ran at its own doses, on flat faces, and is fitted to no case, but wasn't built blind to any. Growth counted, self-limited or not, at any temperature that the paper tried, unless one foreign solid stayed favoured. The figures are rev-vdW-DF2's. Its new cases are too few for a pass. Of 6 processes that grew the metal, it grew it in 3, but all of those are just old cases with one more dose. In 6 that grew an oxide or a nitride, it grew no metal, but nothing else either. For 7 precursors, its temperatures of decomposition were a mean 219 K from the published ones (42% of the absolute temperature; +162 K with its sign), or 120 K (23%; +40 K) if their carbon can become graphite, against 85 K for guessing their median. Many of the published ones are only upper bounds, and one is disputed. On the old cases, which are no test of the changes, it grew the metal in 19 of the 24 that did (RPBE in 4, and rev-vdW-DF2 in 2 if every adsorbate crowds every other), and wrongly in 3 of the 11 that didn't. It was off by 78 K (16%; +58 K) in 18 lowest reported temperatures of growth, against 47 K for guessing, and by 267 K (50%; +255 K) in 8 of decomposition, or 126 K (24%; +37 K) with graphite, against 86 K. Temperatures outside 50 to 650 °C count as those ends, and without graphite 9 of the 15 precursors didn't decompose below 650 °C. Most of the processes that grew the metal burn the ligands of Ru, Rh or Ir, and none confirms the model's growth from a chloride, or of a silicide or an aluminide.", "The model also missed our pass mark on published processes for Co, Cu, Ni, Pt, W and four nitrides, with no silicide or aluminide among them. They were listed beforehand, but the model was then changed after runs on closely related cycles, and a few weren't calculated. In rev-vdW-DF2 it grew the metal in 13 of 15 that did (7 if every adsorbate crowds every other, and 4 in RPBE), though two of those were only a Cu precursor's own decomposition. The count stayed at 13 until more of nitrogen's steps were added, which made it 14, but that came after these results had been seen, so the gain is no test. It grew the metal in just 2 of 12 more that had been set aside as poorer tests. It grew a conducting nitride in 2 of 10 that did, and only from 450 °C. Of 28 that gave an oxide, another nitride or nothing, it wrongly grew the conductor in 11 (4 with that crowding), and nothing in 14. With O₂ or O₃ as the only co-reactant, all 12 processes of Co, Cu, Ni and W really gave oxides, but it gave the metal in 7. It was off by a mean 122 K (23% of the absolute temperature; +89 K with its sign) in 11 lowest reported temperatures of growth, most of all on the nitrides, against 79 K for guessing their median. In 11 temperatures of decomposition, many only bounds and none on Cu or Ni, it was off by 264 K (51%; +264 K), or 135 K (26%; +84 K) with graphite, against 66 K. Those figures count as 650 °C the 2 that didn't grow below that, and the 7 that didn't decompose (1 with graphite).", "Against the tabulated enthalpies of 26 whole reactions of 12 precursors (halides, carbonyls and RuO₄), for each molecule of precursor, the mean absolute error was 1.57 eV (47% of the mean size) in rev-vdW-DF2, 1.59 (47%) in r²SCAN+rVV10, 1.94 (57%) in optB88-vdW and 1.76 (52%) in RPBE. Every one was too far uphill in every method, so the methods' spread doesn't show this error. VASP repeated three of them in all but RPBE, and was a further 0.05 to 0.36 eV uphill (2% to 13% of the error). In rev-vdW-DF2, 93 differences between them of over 0.3 eV (5.1 on average) were 15% off, and 95% had the right sign. So rev-vdW-DF2 missed our pass mark (0.5 eV and 15%). For 3 that burn two precursors' ligands, the mean absolute error was 5.53 eV (8.9% of the mean size) in rev-vdW-DF2, 4.46 (7.1%) in r²SCAN+rVV10, 5.67 (9.1%) in optB88-vdW and 4.88 (7.8%) in RPBE. So rev-vdW-DF2 missed our pass mark (the same).", "Against 15 barriers of small molecules on Ru, Rh, Ir and NiAl, derived from measurements (three are those of functionals that match molecular beams, one of them RPBE), the mean absolute error was 0.41 eV (46% of the mean size) in rev-vdW-DF2, 0.50 (55%) in r²SCAN+rVV10, 0.35 (39%) in optB88-vdW and 0.16 (18%) in RPBE. On average rev-vdW-DF2 put the 7 from the gas 0.56 eV (77%) too low, the 5 splittings on the surface 0.29 eV (31%) too low and the 3 recombinations 0.28 eV (22%) too high. In rev-vdW-DF2, 29 differences between them of over 0.2 eV (0.87 on average) were 58% off, and 86% had the right sign. So rev-vdW-DF2 missed our pass mark (0.2 eV and 25%, with differences under 50% off and 85% right in sign). RPBE met it. Trends between faces are barely tested. No measured case had a halogen, a precursor or a large ligand, or was on Mo or a silicide.", "Against 9 binding energies of H, O and small molecules on Ru, Rh and Ir, derived from measurements, the mean absolute error was 0.33 eV (29% of the mean size) in rev-vdW-DF2, 0.49 (43%) in r²SCAN+rVV10, 0.33 (29%) in optB88-vdW and 0.29 (25%) in RPBE. In rev-vdW-DF2, all of them were too strong. RPBE's error is mostly that of NH₃ and two alkanes, which it binds too weakly or not at all. In rev-vdW-DF2, 7 differences between them of over 0.2 eV (0.61 on average) were 25% off, and 100% had the right sign. So rev-vdW-DF2 missed our pass mark (0.2 eV and 25%, with differences under 50% off and 85% right in sign). Trends between faces are barely tested. No measured case had a halogen, a precursor or a large ligand, or was on Mo or a compound."], "this_network": {"fragments": 74, "steps": {"with a saddle": 114, "with an estimated top": 1}, "layers": 12}, "how_steps_are_given": "Each functional's list is the reaction energy and the barrier (electronic, in eV), and log10 of the rate constant per second at 200, 300 and 400 °C. All are for the bare face, and count from reactants that lie apart, so crowding changes them. A rate is the constant times each reactant's coverage, and a landing's is for one site at its dose's pressure. The bonds and the prefactor are rev-vdW-DF2's, and the prefactor goes with the electronic barrier at 300 °C. The lists of fastest steps rank only scissions, chosen transfers and desorption, and not additions or most other reverse steps, which may be faster.", "cycle": {"simulation": "rev-vdW-DF2's at 75 °C", "outcome": "growth; the deposit rises steeply with a longer dose of [Cu(iPr-amd)]2, to several layers", "its last cycle's balance for each Cu atom, to two figures, without traces but with side reactions, which an endless supply of gas can make huge": "0.5 [Cu(iPr-amd)]2(g) → Cu(s) + 0.55 HiPr-amd(g) + 0.46 CH3CH(CH3)NC(CH3)NC(CH3)CH3(g)", "route": "One closed route along that cycle's net flows, for one unit of Cu. Others run beside it, so its net reaction needn't be the balance. On balance this route takes up no NH3 and H2.", "net": {"reaction": "1/2 [Cu(iPr-amd)]2(g) → Cu(s) + 1/2 HiPr-amd(g) + 1/2 CH3CH(CH3)NC(CH3)NC(CH3)CH3(g)", "electronic energy, and free energy at 200, 300 and 400 °C with each gas at 1 bar, in eV": {"rev-vdW-DF2": [-0.09, -0.66, -0.77, -0.88], "r²SCAN+rVV10": [-0.15, -0.72, -0.83, -0.95], "optB88-vdW": [-0.02, -0.59, -0.7, -0.81], "RPBE": [-0.32, -0.89, -1.0, -1.11]}, "agreement": "The functionals agree on the sign at 300 °C, where they differ by up to 0.30 eV, or 36% of its mean size.", "by_other_methods": {"about": "Enthalpy at 298 K, partly from measurement. The gases and the solid's free atoms are in each method, in Gaussians, with rev-vdW-DF2's vibrations. The atoms condense by their elements' measured enthalpies of sublimation (CRC Handbook, 2000), and a compound forms from its elements in rev-vdW-DF2. It has no spin–orbit coupling, whose lowering of a heavy atom would put deposition further downhill. No rate or simulation uses it. Against the tabulated enthalpies of 12 reductions of gaseous halides and oxides by H₂, the mean absolute error was 0.46 eV (20% of the mean size) in ωB97M-V, 0.55 (23%) in ωB97M(2) and 0.35 (15%) in CCSD(T). So ωB97M-V missed our pass mark (0.5 eV and 15%). On the 26 reactions by which the slabs' methods were checked, the mean absolute error was 0.72 eV (21% of the mean size) in ωB97M-V, 0.85 (25%) in ωB97M(2) and 0.32 (9.4%) in CCSD(T). On the 3 that burn ligands, the mean absolute error was 1.68 eV (2.7% of the mean size) in ωB97M-V, 1.68 (2.7%) in ωB97M(2) and 0.32 (2.1%) in CCSD(T) (on the 1 that gave a value). No scored case had Rh or Ir.", "enthalpy_at_25_°C_eV": {"ωB97M-V": -0.06, "ωB97M(2)": 0.32}}}, "doses": [{"dose": "[Cu(iPr-amd)]2", "sum": "1/2 [Cu(iPr-amd)]2(g) → Cu(s) + 1/2 HiPr-amd(g) + 1/2 CH3CH(CH3)NC(CH3)NC(CH3)CH3(g)", "steps": [{"step": "[Cu(iPr-amd)]2(g) → 2 Cu(iPr-amd)*", "times": "1/2", "rev-vdW-DF2": [-1.48, 0.0, 3.6, 3.6, 3.5], "r²SCAN+rVV10": [-2.2, 0.0, 3.6, 3.6, 3.5], "optB88-vdW": [-1.76, 0.0, 3.6, 3.6, 3.5], "RPBE": [1.19, 1.19, -14.8, -12.5, -10.8]}, {"step": "Cu(iPr-amd)* → Cu* + iPr-amd*", "rev-vdW-DF2": [0.18, 0.39, 8.2, 8.9, 9.4], "r²SCAN+rVV10": [0.2, 0.37, 8.4, 9.0, 9.5], "optB88-vdW": [0.2, 0.4, 8.0, 8.8, 9.3], "RPBE": [0.36, 0.73, 4.5, 5.8, 6.8], "bonds_at_the_saddle": "Cu–N 3.59 Å", "log10_prefactor": 12.3}, {"step": "iPr-amd* → CH3CH(CH3)NC(CH3)NC(CH3)CH3* + H*", "times": "1/2", "rev-vdW-DF2": [0.65, 1.07, 3.3, 5.0, 6.3], "r²SCAN+rVV10": [0.49, 1.08, 3.2, 5.0, 6.2], "optB88-vdW": [0.74, 1.12, 2.8, 4.6, 5.9], "RPBE": [0.98, 1.2, 2.0, 3.9, 5.3], "bonds_at_the_saddle": "C–H 1.86 Å", "log10_prefactor": 14.5}, {"step": "iPr-amd* + H* → HiPr-amd*", "times": "1/2", "rev-vdW-DF2": [-0.19, 0.75, 5.6, 7.0, 8.0], "r²SCAN+rVV10": [0.04, 0.89, 4.2, 5.8, 7.0], "optB88-vdW": [-0.23, 0.8, 5.2, 6.6, 7.7], "RPBE": [-0.55, 0.78, 5.4, 6.8, 7.8], "bonds_at_the_saddle": "N–H 1.54 Å", "log10_prefactor": 13.6}, {"step": "HiPr-amd* → HiPr-amd(g)", "times": "1/2", "rev-vdW-DF2": [1.07, 1.07, 7.7, 9.5, 10.8], "r²SCAN+rVV10": [1.36, 1.36, 4.6, 6.9, 8.6], "optB88-vdW": [1.24, 1.24, 5.8, 8.0, 9.5], "RPBE": [-0.47, 0.0, 13.0, 13.1, 13.1], "log10_prefactor": 18.9}, {"step": "CH3CH(CH3)NC(CH3)NC(CH3)CH3* → CH3CH(CH3)NC(CH3)NC(CH3)CH3(g)", "times": "1/2", "rev-vdW-DF2": [1.03, 1.03, 9.4, 11.2, 12.4], "r²SCAN+rVV10": [1.54, 1.54, 3.9, 6.7, 8.6], "optB88-vdW": [1.11, 1.11, 8.5, 10.5, 11.8], "RPBE": [-1.11, 0.0, 13.0, 13.1, 13.1], "log10_prefactor": 20.2}, {"step": "Cu* → Cu(s)", "reaction_energy_eV": {"rev-vdW-DF2": -0.81, "r²SCAN+rVV10": -0.97, "optB88-vdW": -0.76, "RPBE": -0.7}}]}]}, "competing_reactions": {"fastest_steps_of_each_reactant_and_ligand": {"Cu(iPr-amd)*": [{"step": "Cu(iPr-amd)* → Cu* + iPr-amd*", "values": "as above"}, {"step": "Cu(iPr-amd)* → Cu(CH3CH(CH3)NC(CH3)NC(CH3)CH3)* + H*", "rev-vdW-DF2": [-0.06, 0.79, 6.9, 8.1, 8.9], "r²SCAN+rVV10": [-0.04, 0.82, 6.5, 7.8, 8.6], "optB88-vdW": [-0.01, 0.83, 6.4, 7.6, 8.5], "RPBE": [-0.53, 0.73, 7.5, 8.6, 9.3], "bonds_at_the_saddle": "C–H 1.62 Å", "log10_prefactor": 15.0}, {"step": "Cu(iPr-amd)* + H* → Cu* + HiPr-amd*", "note": "Its top is the highest of several saddles.", "rev-vdW-DF2": [-0.01, 0.77, 5.3, 6.7, 7.6], "r²SCAN+rVV10": [0.24, 0.88, 4.1, 5.6, 6.8], "optB88-vdW": [-0.03, 0.81, 4.8, 6.3, 7.3], "RPBE": [-0.19, 0.99, 2.9, 4.7, 6.0], "bonds_at_the_saddle": "Cu–N 1.99 Å, N–H 1.62 Å", "log10_prefactor": 13.4}, {"step": "Cu(iPr-amd)* → Cu(iPr-amd)(g)", "rev-vdW-DF2": [2.94, 2.94, -11.4, -6.1, -2.4], "r²SCAN+rVV10": [3.56, 3.56, -18.1, -11.6, -7.1], "optB88-vdW": [3.12, 3.12, -13.3, -7.7, -3.8], "RPBE": [1.17, 1.17, 7.4, 9.4, 10.8], "log10_prefactor": 19.7}], "NH3*": [{"step": "NH3* → NH3(g)", "rev-vdW-DF2": [0.68, 0.68, 8.7, 9.7, 10.4], "r²SCAN+rVV10": [0.82, 0.82, 7.1, 8.4, 9.3], "optB88-vdW": [0.68, 0.68, 8.6, 9.6, 10.3], "RPBE": [0.22, 0.22, 13.0, 13.1, 13.1], "log10_prefactor": 15.6}, {"step": "NH3* + N* → NH2* + NH*", "rev-vdW-DF2": [-0.7, 0.43, 8.9, 9.4, 9.7], "r²SCAN+rVV10": [-0.82, 0.46, 8.5, 9.1, 9.5], "optB88-vdW": [-0.7, 0.44, 8.8, 9.3, 9.7], "RPBE": [-0.56, 0.49, 8.2, 8.8, 9.3], "bonds_at_the_saddle": "N–H 1.20 Å, N–H 1.45 Å", "log10_prefactor": 13.2}, {"step": "NH3* + NH* → 2 NH2*", "rev-vdW-DF2": [0.13, 0.75, 5.5, 6.6, 7.4], "r²SCAN+rVV10": [0.07, 0.78, 5.3, 6.4, 7.3], "optB88-vdW": [0.12, 0.77, 5.4, 6.5, 7.3], "RPBE": [0.19, 0.79, 5.1, 6.3, 7.1], "bonds_at_the_saddle": "N–H 1.21 Å, N–H 1.40 Å", "log10_prefactor": 13.3}, {"step": "NH3* → NH2* + H*", "rev-vdW-DF2": [0.54, 1.65, -2.7, -0.1, 1.8], "r²SCAN+rVV10": [0.36, 1.64, -2.7, 0.0, 1.9], "optB88-vdW": [0.57, 1.69, -3.2, -0.4, 1.5], "RPBE": [0.71, 1.77, -4.1, -1.2, 0.9], "bonds_at_the_saddle": "N–H 1.67 Å", "log10_prefactor": 14.4}], "H2*": [{"step": "H2* → H2(g)", "rev-vdW-DF2": [0.04, 0.04, 11.2, 11.1, 11.0], "r²SCAN+rVV10": [0.05, 0.05, 11.1, 11.1, 11.0], "optB88-vdW": [0.05, 0.05, 11.1, 11.0, 11.0], "RPBE": [-0.02, 0.0, 11.9, 11.6, 11.5], "log10_prefactor": 11.4}, {"step": "H2* → 2 H*", "rev-vdW-DF2": [-0.37, 0.55, 4.8, 5.6, 6.2], "r²SCAN+rVV10": [-0.67, 0.33, 7.1, 7.5, 7.7], "optB88-vdW": [-0.27, 0.67, 3.5, 4.6, 5.3], "RPBE": [-0.19, 0.75, 2.7, 3.9, 4.7], "bonds_at_the_saddle": "H–H 1.00 Å", "log10_prefactor": 10.4}], "iPr-amd*": [{"step": "iPr-amd* + NH3* → HiPr-amd* + NH2*", "rev-vdW-DF2": [0.36, 0.81, 3.9, 5.2, 6.1], "r²SCAN+rVV10": [0.4, 0.87, 3.3, 4.7, 5.7], "optB88-vdW": [0.34, 0.79, 4.2, 5.4, 6.3], "RPBE": [0.16, 0.92, 2.7, 4.2, 5.3], "bonds_at_the_saddle": "N–H 1.51 Å, N–H 1.15 Å", "log10_prefactor": 12.3}, {"step": "iPr-amd* → CH3CH(CH3)NC(CH3)NC(CH3)CH3* + H*", "values": "as above"}]}, "the_precursor_alone": {"about": "One dose and purge of the precursor on the clean face at 400 °C, in rev-vdW-DF2's simulation.", "gases_given_off_less_taken_up_per_nm2": {"CH3CH(CH3)NC(CH3)NC(CH3)CH3(g)": 18000, "[Cu(iPr-amd)]2(g)": -10000, "H2(g)": 7600, "HiPr-amd(g)": 2800, "CH3CN(g)": 0.072, "CH3CCH(g)": 0.026, "CH4(g)": 0.018}, "left_on_each_nm2": {}, "one_of_its_routes": "[Cu(iPr-amd)]2(g) → 2 Cu(s) + 2 CH3CH(CH3)NC(CH3)NC(CH3)CH3(g) + H2(g)", "steps": [{"step": "[Cu(iPr-amd)]2(g) → 2 Cu(iPr-amd)*", "values": "as above"}, {"step": "Cu(iPr-amd)* → Cu* + iPr-amd*", "times": "2", "values": "as above"}, {"step": "iPr-amd* → CH3CH(CH3)NC(CH3)NC(CH3)CH3* + H*", "times": "2", "values": "as above"}, {"step": "CH3CH(CH3)NC(CH3)NC(CH3)CH3* → CH3CH(CH3)NC(CH3)NC(CH3)CH3(g)", "times": "2", "values": "as above"}, {"step": "2 H* → H2*", "rev-vdW-DF2": [0.37, 0.91, 4.5, 6.2, 7.4], "r²SCAN+rVV10": [0.67, 1.01, 3.6, 5.4, 6.7], "optB88-vdW": [0.27, 0.94, 4.3, 6.0, 7.2], "RPBE": [0.19, 0.94, 4.3, 6.0, 7.2], "bonds_at_the_saddle": "H–H 1.00 Å", "log10_prefactor": 14.2}, {"step": "H2* → H2(g)", "values": "as above"}, {"step": "Cu* → Cu(s)", "times": "2", "values": "as above"}]}, "by_thermodynamics": {"about": "Each reactant's most favourable overall reaction by itself or with the film, whatever its rate, among the calculated solids and this network's gases, by rev-vdW-DF2's free energy at 300 °C.", "[Cu(iPr-amd)]2": {"reaction": "[Cu(iPr-amd)]2(g) → 2 Cu(s) + 15/2 C(s) + 2 N2(g) + 17/2 CH4(g)", "electronic energy, and free energy at 200, 300 and 400 °C with each gas at 1 bar, in eV": {"rev-vdW-DF2": [-4.0, -11.11, -12.42, -13.7], "r²SCAN+rVV10": [-4.18, -11.29, -12.59, -13.87], "optB88-vdW": [-4.13, -11.24, -12.54, -13.82], "RPBE": [-5.37, -12.48, -13.78, -15.06]}, "agreement": "The functionals agree on the sign at 300 °C, where they differ by up to 1.36 eV, or 11% of its mean size."}, "NH3": {"reaction": "NH3(g) → 3/2 H2(g) + 1/2 N2(g)", "electronic energy, and free energy at 200, 300 and 400 °C with each gas at 1 bar, in eV": {"rev-vdW-DF2": [0.84, -0.01, -0.12, -0.24], "r²SCAN+rVV10": [0.99, 0.14, 0.03, -0.09], "optB88-vdW": [0.77, -0.08, -0.19, -0.31], "RPBE": [0.8, -0.05, -0.16, -0.28]}, "agreement": "The functionals disagree on the sign at 300 °C, where they differ by up to 0.22 eV, or 176% of its mean size."}, "H2": "none"}, "decomposition_in_the_gas": {"method": "Single points in Gaussian bases in our DFT code, on PBE0-D3(BJ) structures, for the single steps that a search with the learned potential OrbMol-v2 found likeliest. Saddles have transition-state theory's rates, and bonds that break without one a ceiling, from rejoining at every collision. The rates are for 10 Pa of the vapour in 100 Pa of N2, and are forward ones alone, so less is lost where the products rejoin. Surfaces, chains and routes of several steps aren't counted, and can be far faster. Against 5 measured rates of silanes' and aluminium alkyls' eliminations at high pressure, the rates were off by a mean factor of 18.1 in ωB97M-V, 19.8 in PBE0-D3(BJ) and 86.0 in r²SCAN-D4. As free-energy barriers, in ωB97M-V, 8 differences between them of over 0.2 eV (0.68 on average) were 29% off, and 100% had the right sign. So ωB97M-V missed our pass mark (tenfold, with differences under 50% off and 85% right in sign). No transition metal's rate was checked, nor the slowing at low pressure. These rates aren't in the simulation.", "[Cu(iPr-amd)]2": {"fastest_at_400_°C": "Cu(iPr-amd) → CuH + CH3CH(CH3)NC(CH3)NC(CH3)CH3", "doubts": ["These are the rates of the route through single Cu(iPr-amd) alone, and neither the vapour's rate nor a ceiling on it: at 300 °C it's mostly oligomers, which may decompose far faster by themselves."], "log10 of the calculated channels' forward rate per second at 200, 300 and 400 °C": {"ωB97M-V": [-9.6, -4.2, -0.9], "PBE0-D3(BJ)": [-11.1, -5.0, -1.5], "r²SCAN-D4": [-12.3, -6.6, -3.1], "ωB97M(2)": [-13.4, -6.9, -2.8]}, "notes_on_the_results": {"doubts": ["The splitting of Cu2(iPr-amd)2 isn't counted as decomposition. In ωB97M-V, under 0.1% of the formula units in 10 Pa are single Cu(iPr-amd) at 100 °C, and under 0.1% at 400 °C. The total lacks their reactions with each other, and the oligomers' own channels."]}}, "NH3": {"fastest_at_400_°C": "NH3 → NH2 + H", "log10 of a ceiling on the calculated channels' forward rate per second at 200, 300 and 400 °C": {"ωB97M-V": [-38.2, -29.6, -23.6], "PBE0-D3(BJ)": [-36.8, -28.6, -22.7], "r²SCAN-D4": [-36.3, -28.1, -22.3], "ωB97M(2)": [-38.4, -29.8, -23.8], "CCSD(T)": [-37.9, -29.4, -23.5]}}, "H2": {"fastest_at_400_°C": "H2 → 2 H", "log10 of a ceiling on the calculated channels' forward rate per second at 200, 300 and 400 °C": {"ωB97M-V": [-39.8, -31.6, -25.8], "PBE0-D3(BJ)": [-38.0, -30.1, -24.5], "r²SCAN-D4": [-39.4, -31.3, -25.6], "ωB97M(2)": [-39.8, -31.6, -25.8], "CCSD(T)": [-40.2, -31.9, -26.1]}}}}, "simulated_growth": {"about": "Simulated every 25 °C. Growth is the metal's atoms a nm² in the last cycle, and counts from 0.15. It's unlimited, as in chemical vapour deposition, if it's over 30 or if a dose of the precursor by itself still deposits over a quarter as much after 200 to 1,900 s of it, on the shared steps, which lack any traps or routes that this cycle's add. That deposit may then still be changing, by tenfold or more. What one reactant deposits otherwise is named at about that share, and etching is a net loss of the metal. Such rates assume an endless supply of gas. Self-limited growth needn't be saturated, since the cycle may clear the residues that stop a reactant by itself. A window is where growth is self-limited, the metal's share of the deposit is within 9 at.% of the film's, the precursor doesn't go on depositing with its residues, and no foreign solid is named. One is named only if it's favoured at the end of every dose (in unlimited growth, of the precursor's), among the elements and the incomplete set of compounds, nearly all binary, that were calculated. The face also has to hold over one atom a nm² of each of its foreign elements, even if only in whole ligands, so a solid may be favoured within a window too. Of several, the one that gains most for each of its atoms is named, though another may be more stable. Wherever growth passed those tests as self-limited, up to five cycles were also run with the precursor's dose 100 times as long, and likewise with that of any co-reactant with Al or Zn. The precursor's part of a deposit is its metal, and that co-reactant's is all the rest. Unless that part was then under 4.5 atoms a nm², or under 7.5 times the usual growth, whole runs followed with the dose 10 and 100 times as long, and one that swings gives its mean. A rise from one length to the next is steep if each usual dose's length adds over 0.15 atoms a nm², and over a quarter of the usual growth. Growth doesn't count as self-limited where that part passes 45 atoms a nm² (80 for the precursor on a metal, with a co-reactant of Si or B, or with one of Al or Zn where the precursor alone deposits under 0.15) with or after a steep rise, even if it then levels off. Where the hundredfold dose gave under 45, but over 13.5 and over 22.5 times the usual growth, a dose 1,000 times as long was run too, which counts only if its own rise is steep. All those runs start from the clean face, which a longer dose can poison sooner, so a rise can be missed. The amounts are given up to 400 °C, and not for the further runs. All four functionals put every checked deposition from a halide, a carbonyl or RuO4 too far uphill, by about half of its enthalpy's mean size, so a lack of growth, or etching, may be false even where they agree.", "doubt": "As the precursor lands, a ligand already lets go of much of its hold on the metal, so its binding includes that, and its first barriers aren't those of the whole molecule. Whether a search finds such a form is partly chance, and can make similar precursors' binding differ by over 2 eV. The precursor's carbon has no sink in the model's main runs, so any that stays shuts the face, and limits the growth by assumption. A lack of deposition by the precursor alone, or a window's upper end, is therefore no sign that it's stable. In the other limit, if its carbon can also become graphite with no barrier, which may be too easy, the precursor alone first goes on depositing at 50 °C in rev-vdW-DF2. Only bare C atoms and chains become graphite, so any other fragments can jam the face, and delay that by over 100 K.", "rev-vdW-DF2": {"outcomes": {"50 °C": "unlimited growth", "75 °C": "growth; the deposit rises steeply with a longer dose of [Cu(iPr-amd)]2, to several layers", "100 to 300 °C": "unlimited growth", "325 to 650 °C": "unlimited growth, with solid C favoured"}, "°C": [100, 150, 200, 250, 300, 350, 400], "Cu in a cycle": [40, 100, 250, 1200, 4300, 12000, 21000], "Cu from the precursor alone, with no sink for its carbon": [5.0, 32, 250, 1200, 4300, 12000, 21000], "Cu from the precursor alone, if its residues can form solids, and its carbon graphite, with no barrier": [5.0, 32, 250, 1200, 4300, 12000, 21000], "atoms a nm² in a cycle with longer doses of [Cu(iPr-amd)]2": {"75 °C": {"times as long": [1, 10, 100], "Cu": [8.1, 44, 76]}}, "C left in broken ligands by its first dose": [4.0, 13, 1.1, 0.5, 0.12, 0.018, 0.015]}, "r²SCAN+rVV10": {"outcomes": {"50 °C": "growth; the deposit rises steeply with a longer dose of [Cu(iPr-amd)]2, to several layers", "75 to 275 °C": "unlimited growth", "300 to 650 °C": "unlimited growth, with solid C favoured"}, "°C": [100, 150, 200, 250, 300, 350, 400], "Cu in a cycle": [16, 700, 6000, 31000, 110000, 210000, 200000], "Cu from the precursor alone, with no sink for its carbon": [5.7, 550, 5900, 31000, 110000, 210000, 200000], "Cu from the precursor alone, if its residues can form solids, and its carbon graphite, with no barrier": [5.7, 550, 5900, 31000, 110000, 210000, 200000], "atoms a nm² in a cycle with longer doses of [Cu(iPr-amd)]2": {"50 °C": {"times as long": [1, 10, 100], "Cu": [3.1, 12, 65]}}, "C left in broken ligands by its first dose": [11, 10, 10, 10, 4.0, 2.3, 2.2]}, "optB88-vdW": {"outcomes": {"50 to 350 °C": "unlimited growth", "375 to 650 °C": "unlimited growth, with solid C favoured"}, "°C": [100, 150, 200, 250, 300, 350, 400], "Cu in a cycle": [14, 180, 440, 2200, 8400, 24000, 55000], "Cu from the precursor alone, with no sink for its carbon": [11, 61, 430, 2200, 8400, 24000, 55000], "Cu from the precursor alone, if its residues can form solids, and its carbon graphite, with no barrier": [11, 61, 430, 2200, 8400, 24000, 55000], "C left in broken ligands by its first dose": [2.7, 9.6, 1.2, 0.52, 0.43, 0.065, 0.022]}, "RPBE": {"outcomes": {"50 to 625 °C": "no growth of Cu", "650 °C": "unlimited growth, with solid C favoured"}, "°C": [100, 150, 200, 250, 300, 350, 400], "Cu in a cycle": [0, 0, 0, 0, 0, 0, 0], "Cu from the precursor alone, with no sink for its carbon": [0, 0, 0, 0, 0, 0, 0], "Cu from the precursor alone, if its residues can form solids, and its carbon graphite, with no barrier": [0, 0, 0, 0, 0, 0, 0], "C left in broken ligands by its first dose": [0, 0, 0, 0, 0.013, 0.092, 0.44], "at_400_°C_where_the_cycles_give_no_growth": {"left_on_each_nm2": {}, "most_limiting_step": "Cu(iPr-amd)* → Cu* + iPr-amd*, in the dose and purge of [Cu(iPr-amd)]2. Its barrier on the bare face is 0.73 eV. Made ten times faster both ways, it raises the growth a few cycles later from 0.00011 to 0.00051, the most of 6 tried that pile up no residue. Over the last 20 of 200 more cycles the mean growth is 0.00051 with that haste, and 0.00011 without. It makes a bare adatom, which real growth may not need."}}, "rev-vdW-DF2, if every adsorbate crowds every other": {"50 to 325 °C": "unlimited growth", "350 to 650 °C": "unlimited growth, with solid C favoured"}}, "one_simulated_cycle": {"about": "Cycle 100 of rev-vdW-DF2's simulation at 75 °C, on each nm². Only the largest amounts are given.", "doses": [{"dose": "[Cu(iPr-amd)]2", "gases_given_off_less_taken_up": {"HiPr-amd(g)": 4.3, "[Cu(iPr-amd)]2(g)": -4.0, "CH3CH(CH3)NC(CH3)NC(CH3)CH3(g)": 3.4}, "left_after_its_purge": {"CH3CH(CH3)NC(CH3)NC(CH2)CH3*": 0.2, "Cu(CH3CH(CH3)NC(CH3)NC(CH3)CH3)*": 0.12, "CH3CH(CH3)NC(CH3)NC(CH2)CH2*": 0.12}}, {"dose": "NH3", "gases_given_off_less_taken_up": {"CH3CH(CH3)NC(CH3)NC(CH3)CH3(g)": 0.058}, "left_after_its_purge": {"CH3CH(CH3)NC(CH3)NC(CH2)CH2*": 0.16, "Cu(CH3CH(CH3)NC(CH3)NC(CH3)CH3)*": 0.12, "CH3CH(CH3)NC(CH3)NC(CH2)CH3*": 0.11}}, {"dose": "H2", "gases_given_off_less_taken_up": {"H2(g)": -0.37, "CH3CH(CH3)NC(CH3)NC(CH3)CH3(g)": 0.19, "HiPr-amd(g)": 0.12}, "left_after_its_purge": {"Cu(CH3CH(CH3)NC(CH3)NC(CH3)CH3)*": 0.077, "H*": 0.061}}]}, "simulated_window_up_to_400_°C": {"rev-vdW-DF2": "none", "r²SCAN+rVV10": "none", "optB88-vdW": "none", "RPBE": "none", "agreement": "No functional has one.", "rev-vdW-DF2, if every adsorbate crowds every other": "none"}}